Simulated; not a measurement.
{"formula": "Ca2RhPt3Si4", "space_group": "P-4m2", "property": "optical response and colour of a metal", "method": {"name": "r²SCAN", "program": "dft", "known_error": "In our tests on 21 metals, its reflectance near 633 nm missed the measured one by 4 percentage points in the median, but by 19 to 28 in copper, TiN and AuAl₂, and in an earlier test by 38 in VN."}, "notes": ["The spectrum is that of independent particles, without local fields or spin–orbit coupling. The free electrons' damping isn't calculated, but taken as 0.1 eV. The transitions between bands are smeared by 0.1 eV, and their lifetimes, which would smooth peaks and dips, are left out.", "A reflectance is a flat surface's at normal incidence, and the colour is that of its mirror reflection in daylight. They and ε are means over polarisations. The film is free-standing and has that mean ε, and the sunlight is AM1.5G. The sphere is far smaller than the wavelength, and a value for a range is a mean over photon energy.", "The lowest plasmon is taken as the first energy at which ε₁ rises through zero with an ε₂ under 2, or under 5 if that zero is sharp. The strongest peak of energy loss can lie far higher. Over 8 eV ε₁ often grazes zero, so the plasmon can be many eV wide, and another zero could have counted. Its energy hasn't been tested against measurement."], "values": {"unscreened_plasma_energy_of_free_electrons_eV": 4.2, "least_unscreened_plasma_energy_over_polarisations_eV": 1.89, "polarisation_of_plasmon_and_onset": "across c", "lowest_plasmon_eV": 18.0, "interband_onset_eV": null, "reflectance_percent": {"450 nm": 51, "550 nm": 60, "633 nm": 57, "650 nm": 58}, "permittivity_at_633_nm": {"ε1": -5.3, "ε2": 16}, "interband_ε2": {"0.5 eV": 51, "0.75 eV": 53, "1 eV": 44, "1.25 eV": 36, "1.5 eV": 26, "2 eV": 16, "3 eV": 7.3, "5 eV": 6.0}, "plasmonic_quality_−ε1/ε2_at_633_nm": 0.33, "colour_CIELAB": {"L*": 81, "a*": -3, "b*": 7, "C*": 8}, "sunlight_absorbed_by_an_opaque_piece_percent": 38, "daylight_through_a_10_nm_film_percent": 30, "width_of_hyperbolic_range_eV": 0.21, "absorption_of_a_small_sphere_in_water_um2_per_um3": {"400 to 700 nm": 25, "700 to 1350 nm": 5.2}, "mean_interband_ε2_from_800_to_2500_nm": 43}, "structure": {"cell": {"a": 4.1, "c": 10.134}, "sites": [["Ca", "2g", 0, 0.5, 0.2533], ["Rh", "1a", 0, 0, 0], ["Pt", "1b", 0.5, 0.5, 0], ["Pt", "2g", 0, 0.5, 0.6297], ["Si", "1c", 0.5, 0.5, 0.5], ["Si", "1d", 0, 0, 0.5], ["Si", "2g", 0, 0.5, 0.8687]], "relaxed_in": "r²SCAN", "starting_structure": "a calculated one from the Alexandria database"}, "ground_state": {"method": "r²SCAN", "program": "dft", "energy_above_hull_meV_per_atom": 0, "magnetic_order": "none"}, "notes_on_the_results": {"notes": ["The free electrons' plasma energy is 4.20 eV (5.0 across c and 1.9 along c). The plasmon is given for light polarised across c, where the crystal conducts best. That polarisation's ε₁ first rises through zero at 3.73 eV, but with an ε₂ of 6.5 that is too damped to count as a plasmon. The lowest zero that is sharp, or has little loss, is the plasmon at 18.00 eV.", "Up to 8 eV, the mean ε₂ of the transitions between bands has a local peak of 57 at 0.6 eV. For light polarised across c, the ε₂ of the transitions between bands is already over 1 at 0.3 eV, the lowest energy that is looked at, so no onset is given. A clear window, in which it stays under 1 just above the plasmon, is looked for only where the plasmon lies under 5 eV.", "At 633 nm, by axis, ε is −1.4 + 15i across c and −13 + 17i along c. Depending on the polarisation, it reflects 51% across c and 69% along c, a contrast of 18 points.", "The absorption of a small sphere of it in water has no strong, clear peak between 0.5 and 5 eV, but rises to 50 μm² per μm³ by 5 eV. The sphere's plasmon needs ε₁ near −3.5 and a small ε₂.", "From 0.3 eV, the lowest energy that is looked at, to 0.51 eV the crystal is hyperbolic: ε₁ is negative for one polarisation and positive for another, and in both larger in size than ε₂. The loss matters least at 0.32 eV, where ε is −180 + 97i across c and 74 + 38i along c. Its upper end is set by the positive ε₁, and just beyond it ε is 89 + 93i along c."]}, "run_times": {"this_property": ["r²SCAN single point with independent-particle optics (10 atoms, 384 k-points, 81 empty bands, k·p interpolation between the k-points): 26 min on 4 vCPUs (AMD EPYC)."]}}